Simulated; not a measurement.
{"formula": "Nb6AlTe", "space_group": "Pm-3", "property": "relaxed structure and formation energy", "method": {"name": "r²SCAN", "program": "dft", "known_error": "On alloys and other crystals with few anions or none in our tests, it missed measured formation enthalpies by 0.05 eV per atom and volumes by 1.5% on average. Its competing phases and elements may have used any of our builds. Put on one zero, their energies agreed within 0.13 meV per atom in nine of ten, but about one magnetic run in fifty ended in another state."}, "notes": ["A learned potential took the relaxation's first steps, and DFT finished it. No distortion of lower symmetry was looked for, except any that an order of spins or orbitals brings, so the crystal may be unstable against one.", "The values with spin–orbit coupling rest on a further run, with no atom moved. All the others leave it out.", "The hull is built from a list of measured and predicted phases of these elements, in the same method. Most of those were relaxed by a learned potential and then loosely by DFT, which in a few left the potential's cell as it was.", "In our tests the cohesive energies of 22 transition metals missed by 0.4 eV per atom on average, and a compound carries its elements' errors in proportion.", "The states at the Fermi level are averaged over about 0.1 eV.", "The formation energy is relative to bcc Nb, fcc Al and trigonal Te.", "Our list of phases has no other structure of this formula, so none was compared."], "structure": {"cell": {"a": 5.229}, "sites": [["Nb", "6f", 0.2459, 0, 0.5], ["Al", "1a", 0, 0, 0], ["Te", "1b", 0.5, 0.5, 0.5]], "relaxed_in": "r²SCAN", "before_relaxation": {"source": "a guess, made by putting other elements into another crystal's structure, and relaxing or resizing it with learned potentials", "space_group": "Pm-3", "cell": {"a": 5.234}, "sites": [["Nb", "6f", 0.2442, 0, 0.5], ["Al", "1a", 0, 0, 0], ["Te", "1b", 0.5, 0.5, 0.5]]}}, "values": {"formation_energy_eV_per_atom": -0.268, "energy_above_hull_meV_per_atom": 0, "cohesive_energy_eV_per_atom": 5.82, "band_gap_eV": 0.0, "states_at_fermi_level_per_eV_per_atom": 1.27, "unenhanced_sommerfeld_coefficient_mJ_per_K2_per_mol_of_atoms": 3.0, "density_g_per_cm3": 8.27, "volume_Å3_per_atom": 17.87, "magnetic_order": "none", "formation_energy_with_spin_orbit_eV_per_atom": -0.265, "band_gap_with_spin_orbit_eV": 0.0, "states_at_fermi_level_with_spin_orbit_per_eV_per_atom": 1.27, "dimensions_of_bonding": 3, "is_polar": false, "nearest_neighbours_Å": {"Nb–Nb": 2.57, "Nb–Al": 2.91, "Nb–Te": 2.93}, "neighbours": {"Nb": "10 Nb (1 at 2.57, 1 at 2.66 and 8 at 3.20 Å), 2 Al at 2.91 Å and 2 Te at 2.93 Å", "Al": "12 Nb at 2.91 Å [icosahedron]", "Te": "12 Nb at 2.93 Å [TeNb₁₂ icosahedron]"}, "lowest_mixture_of_other_formulas": [{"formula": "Nb2Al", "space_group": "P4_2/mnm", "share_of_atoms": 0.375, "formation_energy_eV_per_atom": -0.349, "structure_is_from": "the Materials Project"}, {"formula": "Nb", "share_of_atoms": 0.344}, {"formula": "Nb5Te4", "space_group": "I4/m", "share_of_atoms": 0.281, "formation_energy_eV_per_atom": -0.461, "structure_is_from": "the Materials Project"}], "energy_above_that_mixture_meV_per_atom": -7}, "notes_on_the_results": {"notes": ["The relaxed crystal is itself among the listed phases, one built by analogy with a form of Nb₆AlSb.", "No lower state came from starting with parallel or opposed spins."]}, "run_times": {"relaxation_and_ground_state": ["The learned potential PET-MAD, first guess at the structure, which DFT may not use (8 atoms): 7 s on 4 vCPUs (AMD EPYC).", "r²SCAN single point, 9 runs (8 atoms): from 6 s (250 k-points, light settings) to 19 s (250 k-points, spin-polarised, light settings) on 4 vCPUs (AMD EPYC), summing to 99 s.", "r²SCAN single point, 3 runs (16 atoms, spin-polarised, light settings): from 6 s (5×5×5 k-mesh) to 15 s (128 k-points) on 16 vCPUs (AMD EPYC), summing to 28 s.", "r²SCAN relaxation (8 atoms, 250 k-points, 4 steps): 11 s on 4 vCPUs (AMD EPYC).", "r²SCAN single point with band energies (8 atoms, 432 k-points, bands at 100 k-points): 13 s on 4 vCPUs (AMD EPYC).", "r²SCAN single point with density of states (8 atoms, 128 k-points, 1,024-point k-mesh for the density of states): 9 s on 4 vCPUs (AMD EPYC).", "r²SCAN+SOC single point with density of states (8 atoms, 128 k-points, 1,024-point k-mesh for the density of states): 9 s on 16 vCPUs (AMD EPYC).", "Together these used 19 vCPU-minutes."]}}